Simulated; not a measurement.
{"formula": "BaAl2SnS6", "space_group": "C2/c", "property": "electric field gradients and quadrupole couplings", "method": {"name": "r²SCAN+rVV10", "program": "dft", "known_error": "In our tests on 74 crystals, 83 quadrupole couplings of various elements lay typically 10% from the measured ones, and within 25% four times in five, though small ones can be far off."}, "notes": ["The gradients are for atoms at rest. Vzz is the tensor's principal value of largest size. A coupling is the size of eQVzz/h, for the isotope's tabulated quadrupole moment Q (Stone, IAEA, INDC(NDS)-0833, 2021). A site's number counts its element's sites in the structure's order.", "Spin–orbit coupling is left out, which can move the gradients at and beside Sn. In our tests it moved some heavy elements' by next to nothing, and Bi's in Bi₂Se₃ by over half."], "caution": "The crystal's structure or ground state is in some doubt; see the notes after the results.", "values": {"sites": {"Ba": {"Vzz_1e21_V_per_m2": 7.49, "asymmetry": 0.02, "isotope": "137Ba", "quadrupole_coupling_size_MHz": 42.8, "highest_NQR_line_MHz": 21.4}, "Al": {"Vzz_1e21_V_per_m2": 0.58, "asymmetry": 0.61, "Vzz_axis": "at 78° to its shortest bond (to S)", "isotope": "27Al", "quadrupole_coupling_size_MHz": 2.05, "highest_NQR_line_MHz": 0.579}, "Sn": {"Vzz_1e21_V_per_m2": 4.46, "asymmetry": 0.73}, "S1": {"Vzz_1e21_V_per_m2": -10.2, "asymmetry": 0.49, "isotope": "33S", "quadrupole_coupling_size_MHz": 17.1, "highest_NQR_line_MHz": 8.87}, "S2": {"Vzz_1e21_V_per_m2": 13.7, "asymmetry": 0.56, "isotope": "33S", "quadrupole_coupling_size_MHz": 23.1, "highest_NQR_line_MHz": 12.1}, "S3": {"Vzz_1e21_V_per_m2": 7.45, "asymmetry": 0.73, "isotope": "33S", "quadrupole_coupling_size_MHz": 12.5, "highest_NQR_line_MHz": 6.79}}}, "structure": {"cell": {"a": 12.638, "b": 11.273, "c": 6.945, "beta": 107.38}, "sites": [["Ba", "4e", 0, 0.1765, 0.25], ["Al", "8f", 0.2087, 0.0912, 0.7791], ["Sn", "4e", 0, 0.6034, 0.25], ["S", "8f", 0.1034, 0.4162, 0.1323], ["S", "8f", 0.1487, 0.2753, 0.6708], ["S", "8f", 0.1375, 0.0329, 0.0179]], "relaxed_in": "r²SCAN+rVV10", "starting_structure": "a calculated one from the Alexandria database"}, "ground_state": {"method": "r²SCAN+rVV10", "program": "dft", "energy_above_hull_meV_per_atom": 83, "magnetic_order": "none"}, "notes_on_the_results": {"notes": ["By Löwdin's projections, Al's p orbital along the axis of Vzz holds 0.53 electrons, and the two across it 0.54 each on average. These counts move charge from anions to cations, so they compare only between sites with like neighbours, and to about 0.03 electron. In our tests an imbalance of under 0.2 electron followed the gradient poorly.", "The remaining notes are on the crystal's structure and ground state.", "The crystal's relaxation moved far from the starting structure.", "At its size, the gap in r²SCAN+rVV10 is typically 20 to 40% too narrow, by our tests, and can be under half the real one."]}, "run_times": {"this_property": ["r²SCAN+rVV10 single point with electric field gradients (20 atoms, 90 k-points): 12 s on 16 vCPUs (AMD EPYC).", "r²SCAN+rVV10 single point (20 atoms, 90 k-points): 19 s on 16 vCPUs (AMD EPYC).", "Together these used 8.3 vCPU-minutes."]}}